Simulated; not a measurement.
{"formula": "ZnF2", "space_group": "P4_2/mnm", "property": "Seebeck coefficient against doping and temperature", "of": {"carriers": "holes"}, "method": {"name": "Boltzmann equation at a constant relaxation time, on r²SCAN's bands with spin–orbit coupling", "program": "The DFT code and BoltzTraP2 26.3.1"}, "notes": ["BoltzTraP2 interpolated the bands from 318 k-points that symmetry leaves distinct, and misses further points near the edges by about 1 meV.", "Each mass is that of one parabolic band with as many holes and the same conductivity or Seebeck coefficient.", "The values without an axis are for grains of all orientations side by side.", "While one sign of carrier conducts, the coefficient depends on how the relaxation time changes with energy, and not on its length. The second set of values has scattering in proportion to the density of states, which in doped crystals missed measurements by more, nearly always falling short, and sometimes had the wrong sign.", "Doping only moves the Fermi level in the static crystal's bands, which is crude at 10²¹ per cm³. Phonon drag and polarons are left out, and whether the crystal can be so doped or so heated isn't calculated.", "The remaining notes are on the crystal's structure and ground state.", "The gap of a halide in r²SCAN is typically 25 to 35% too narrow, by our tests."], "caution": "Some of these results are doubtful; see the notes after them.", "values": {"net_doping_per_cm3": [1e+18, 1e+19, 1e+20, 1e+21], "seebeck_coefficient_microvolt_per_K": {"300 K": [794, 597, 406, 239], "600 K": [890, 692, 494, 297], "900 K": [917, 719, 520, 321]}, "seebeck_coefficient_with_scattering_by_density_of_states_microvolt_per_K": {"300 K": [616, 419, 232, 114], "600 K": [817, 620, 424, 252], "900 K": [891, 693, 496, 304]}, "seebeck_coefficient_by_axis_microvolt_per_K": {"a": {"300 K": [815, 617, 424, 248], "600 K": [896, 698, 499, 301], "900 K": [919, 720, 522, 323]}, "c": {"300 K": [726, 529, 340, 195], "600 K": [860, 662, 464, 272], "900 K": [906, 708, 510, 313]}}, "conductivity_over_relaxation_time_1e18_per_ohm_m_s": {"300 K": [0.0099, 0.099, 1.0, 10], "600 K": [0.01, 0.1, 1.0, 10], "900 K": [0.01, 0.1, 1.0, 10]}, "conductivity_over_relaxation_time_by_axis_1e18_per_ohm_m_s": {"a": {"300 K": [0.011, 0.11, 1.2, 13], "600 K": [0.013, 0.13, 1.3, 13], "900 K": [0.013, 0.13, 1.3, 13]}, "c": {"300 K": [0.0069, 0.069, 0.66, 5.5], "600 K": [0.0048, 0.048, 0.48, 4.6], "900 K": [0.0042, 0.042, 0.42, 4.2]}}, "fermi_level_below_the_valence_band_top_eV": {"300 K": [-0.14, -0.08, -0.02, 0.05], "600 K": [-0.37, -0.25, -0.13, -0.01], "900 K": [-0.62, -0.44, -0.26, -0.08]}, "conductivity_mass_in_electron_masses": {"300 K": [2.8, 2.8, 2.8, 2.7], "600 K": [2.7, 2.7, 2.7, 2.7], "900 K": [2.8, 2.8, 2.8, 2.8]}, "seebeck_mass_in_electron_masses": {"300 K": [10, 10, 11, 13], "600 K": [11, 11, 11, 11], "900 K": [8.9, 8.9, 8.8, 8.7]}, "highest_power_factor_over_relaxation_time_1e10_W_per_m_K2_s": {"300 K": 59, "600 K": 91, "900 K": 100}, "doping_at_that_power_factor_per_cm3": {"300 K": 1e+21, "600 K": 1e+21, "900 K": 1e+21}, "seebeck_coefficient_at_that_power_factor_microvolt_per_K": {"300 K": 239, "600 K": 297, "900 K": 321}, "gap_of_these_bands_eV": 4.27}, "structure": {"cell": {"a": 4.703, "c": 3.127}, "sites": [["Zn", "2a", 0, 0, 0], ["F", "4f", 0.3032, 0.3032, 0]], "relaxed_in": "r²SCAN", "starting_structure": "a measured one from the Crystallography Open Database"}, "ground_state": {"method": "r²SCAN", "program": "dft", "energy_above_hull_meV_per_atom": 0, "magnetic_order": "none"}, "notes_on_the_results": {"notes": ["The bands have a gap of 4.27 eV, against a gap of 4.28 eV without spin–orbit coupling.", "Within 0.3 eV of their top, the valence bands have maxima at Γ (one valley) and at R (2 valleys, shared by 2 bands, 0.07 eV lower). Valleys with a barrier of under 15 meV between them count as one.", "The highest power factor is sought among the dopings of 10¹⁷ to 10²¹ per cm³ that give the coefficient the carriers' own sign, and leave the Fermi level within 0.5 eV of the gap. At 300, 600 and 900 K it is still rising at one of those limits."], "on_the_method": {"known_error": "In our only tests with gaps over 1 eV in r²SCAN, on three oxides and TiCoSb, whose gaps reach 2.2 eV, it fell short of all 14 measured coefficients, typically by a third."}}, "run_times": {"this_property": ["r²SCAN+SOC single point with band energies, 2 runs (6 atoms, 128 k-points): 11 s (bands at 66 k-points) and 13 s (bands at 69 k-points) on 4 vCPUs (AMD EPYC).", "r²SCAN+SOC single point with band energies (6 atoms, 128 k-points, bands at 211 k-points): 11 s on 16 vCPUs (AMD EPYC).", "BoltzTraP2, band interpolation and Boltzmann transport (6 atoms, 5 bands, 318 irreducible k-points): 8 s on 4 vCPUs (AMD EPYC).", "BoltzTraP2, band interpolation and search for valleys (6 atoms, 5 bands, 318 irreducible k-points): 5 s on 4 vCPUs (AMD EPYC).", "Together these used 5.4 vCPU-minutes."]}}